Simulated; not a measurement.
{"series": "F going under Rh(211)", "what_changes": "the coverage", "about": "These values are gathered from the members' own records, and the series may have further members that aren't given here. A pair of members is compared in the methods that have both. The methods disagree on it if two put it in opposite orders, each by more than any stated margin, and it's otherwise too close to tell if one is within that margin. Signs are counted likewise. A percentage is null where the mean size is within the margin. Agreement between methods doesn't show that they're right.", "quantities": [{"quantity": "the shallow state's energy over that on the face, in eV", "methods_and_checks": ["Plane-wave PAW DFT in VASP 6.6.1, with its usual datasets at 450 eV. rev-vdW-DF2 made the structures, from the proposals of the learned potential PET-MAD. RPBE, BEEF-vdW and r²SCAN+rVV10 are single points on those, with all lengths scaled to each one's own lattice. The face is an ideal one, in a small cell with no other defect, and energies are electronic unless they say otherwise. The shallow zone is the first 2 to 3 Å under the face, and the deep one the next as many. The values are for one atom going under, while any others stay on the face. Our check against measurements, mostly quoted ones, had only lone atoms in pure metals, with no halogen and only two on a lattice site. It added the interstitials' zero-point energies. For the deepest H's energy against the enthalpy of solution in the bulk, in 14 cases (H), rev-vdW-DF2 was off by a mean 0.11 eV (24% of their mean size), and by 21% in the changes between them, which met our mark. The first figure is 42% in RPBE, 52% in BEEF-vdW and 23% in r²SCAN+rVV10. For the face's state against the deepest, beside the enthalpy of segregation, in 15 cases (C, S, Si and H), rev-vdW-DF2 was off by a mean 0.29 eV (23% of their mean size), and by 56% in the changes between them, which missed our mark. The first figure is 25% in RPBE, 25% in BEEF-vdW and 30% in r²SCAN+rVV10. Those on a lattice site were off by 0.70 eV (50%) and 0.75 eV (79%), against measurements that we had marked beforehand as weak. For the barriers against measured ones, most of which are of diffusion in the bulk and were set beside the inner hop's, in 15 cases (C, H, N and O), rev-vdW-DF2 was off by a mean 0.24 eV (18% of their mean size), and by 34% in the changes between them, which missed our mark. The first figure is 17% in RPBE, 19% in BEEF-vdW and 19% in r²SCAN+rVV10."], "members": [{"member": "1.4 on each nm²", "note": "The shallow state has one of the film's atoms 1.5 Å off its site, so its energy includes that rearrangement. The deep state isn't the lowest that was found. A structure with one of the film's atoms moved by over 1.5 Å lies 0.48 eV lower, in rev-vdW-DF2 on the structures' mesh, and such structures weren't sought for themselves.", "rev-vdW-DF2": 4.22, "RPBE": 4.26, "BEEF-vdW": 4.01, "r²SCAN+rVV10": 4.26}, {"member": "5.6 on each nm²", "note": "The shallow state isn't the lowest that was found. A structure with one of the film's atoms moved by over 1.5 Å lies 0.50 eV lower, in rev-vdW-DF2 on the structures' mesh, and such structures weren't sought for themselves.", "rev-vdW-DF2": 4.35, "RPBE": 4.3, "BEEF-vdW": 4.13, "r²SCAN+rVV10": 4.34}], "agreement": {"margin": 0.05, "all methods": {"on_each_member's_sign": {"agree": 2, "disagree": 0}, "on_each_pair's_order": {"agree": 0, "disagree": 0, "too_close_to_tell": 1}}, "RPBE against rev-vdW-DF2": {"on_each_member's_sign": {"agree": 2, "disagree": 0}, "on_each_pair's_order": {"agree": 0, "disagree": 0, "too_close_to_tell": 1}, "mean_difference": -0.005, "mean_absolute_difference_as_percent_of_the_mean_size": 1.1, "mean_absolute_difference_in_changes_between_members_as_percent_of_their_mean_size": 69.2}, "BEEF-vdW against rev-vdW-DF2": {"on_each_member's_sign": {"agree": 2, "disagree": 0}, "on_each_pair's_order": {"agree": 1, "disagree": 0}, "mean_difference": -0.215, "mean_absolute_difference_as_percent_of_the_mean_size": 5.0, "mean_absolute_difference_in_changes_between_members_as_percent_of_their_mean_size": 7.7}, "r²SCAN+rVV10 against rev-vdW-DF2": {"on_each_member's_sign": {"agree": 2, "disagree": 0}, "on_each_pair's_order": {"agree": 1, "disagree": 0}, "mean_difference": 0.015, "mean_absolute_difference_as_percent_of_the_mean_size": 0.6, "mean_absolute_difference_in_changes_between_members_as_percent_of_their_mean_size": 38.5}}}, {"quantity": "the deep state's energy over that on the face, in eV", "methods_and_checks": ["Plane-wave PAW DFT in VASP 6.6.1, with its usual datasets at 450 eV. rev-vdW-DF2 made the structures, from the proposals of the learned potential PET-MAD. RPBE, BEEF-vdW and r²SCAN+rVV10 are single points on those, with all lengths scaled to each one's own lattice. The face is an ideal one, in a small cell with no other defect, and energies are electronic unless they say otherwise. The shallow zone is the first 2 to 3 Å under the face, and the deep one the next as many. The values are for one atom going under, while any others stay on the face. Our check against measurements, mostly quoted ones, had only lone atoms in pure metals, with no halogen and only two on a lattice site. It added the interstitials' zero-point energies. For the deepest H's energy against the enthalpy of solution in the bulk, in 14 cases (H), rev-vdW-DF2 was off by a mean 0.11 eV (24% of their mean size), and by 21% in the changes between them, which met our mark. The first figure is 42% in RPBE, 52% in BEEF-vdW and 23% in r²SCAN+rVV10. For the face's state against the deepest, beside the enthalpy of segregation, in 15 cases (C, S, Si and H), rev-vdW-DF2 was off by a mean 0.29 eV (23% of their mean size), and by 56% in the changes between them, which missed our mark. The first figure is 25% in RPBE, 25% in BEEF-vdW and 30% in r²SCAN+rVV10. Those on a lattice site were off by 0.70 eV (50%) and 0.75 eV (79%), against measurements that we had marked beforehand as weak. For the barriers against measured ones, most of which are of diffusion in the bulk and were set beside the inner hop's, in 15 cases (C, H, N and O), rev-vdW-DF2 was off by a mean 0.24 eV (18% of their mean size), and by 34% in the changes between them, which missed our mark. The first figure is 17% in RPBE, 19% in BEEF-vdW and 19% in r²SCAN+rVV10."], "members": [{"member": "1.4 on each nm²", "note": "The shallow state has one of the film's atoms 1.5 Å off its site, so its energy includes that rearrangement. The deep state isn't the lowest that was found. A structure with one of the film's atoms moved by over 1.5 Å lies 0.48 eV lower, in rev-vdW-DF2 on the structures' mesh, and such structures weren't sought for themselves.", "rev-vdW-DF2": 5.58, "RPBE": 5.5, "BEEF-vdW": 5.28, "r²SCAN+rVV10": 5.54}, {"member": "5.6 on each nm²", "note": "The shallow state isn't the lowest that was found. A structure with one of the film's atoms moved by over 1.5 Å lies 0.50 eV lower, in rev-vdW-DF2 on the structures' mesh, and such structures weren't sought for themselves.", "rev-vdW-DF2": 4.74, "RPBE": 4.57, "BEEF-vdW": 4.46, "r²SCAN+rVV10": 4.76}], "agreement": {"margin": 0.05, "all methods": {"on_each_member's_sign": {"agree": 2, "disagree": 0}, "on_each_pair's_order": {"agree": 1, "disagree": 0}}, "RPBE against rev-vdW-DF2": {"on_each_member's_sign": {"agree": 2, "disagree": 0}, "on_each_pair's_order": {"agree": 1, "disagree": 0}, "mean_difference": -0.125, "mean_absolute_difference_as_percent_of_the_mean_size": 2.4, "mean_absolute_difference_in_changes_between_members_as_percent_of_their_mean_size": 10.7}, "BEEF-vdW against rev-vdW-DF2": {"on_each_member's_sign": {"agree": 2, "disagree": 0}, "on_each_pair's_order": {"agree": 1, "disagree": 0}, "mean_difference": -0.29, "mean_absolute_difference_as_percent_of_the_mean_size": 5.6, "mean_absolute_difference_in_changes_between_members_as_percent_of_their_mean_size": 2.4}, "r²SCAN+rVV10 against rev-vdW-DF2": {"on_each_member's_sign": {"agree": 2, "disagree": 0}, "on_each_pair's_order": {"agree": 1, "disagree": 0}, "mean_difference": -0.01, "mean_absolute_difference_as_percent_of_the_mean_size": 0.6, "mean_absolute_difference_in_changes_between_members_as_percent_of_their_mean_size": 7.1}}}, {"quantity": "the barrier from the face to the shallow state, in eV", "methods_and_checks": ["Plane-wave PAW DFT in VASP 6.6.1, with its usual datasets at 450 eV. rev-vdW-DF2 made the structures, from the proposals of the learned potential PET-MAD. RPBE, BEEF-vdW and r²SCAN+rVV10 are single points on those, with all lengths scaled to each one's own lattice. The face is an ideal one, in a small cell with no other defect, and energies are electronic unless they say otherwise. The shallow zone is the first 2 to 3 Å under the face, and the deep one the next as many. The values are for one atom going under, while any others stay on the face. Our check against measurements, mostly quoted ones, had only lone atoms in pure metals, with no halogen and only two on a lattice site. It added the interstitials' zero-point energies. For the deepest H's energy against the enthalpy of solution in the bulk, in 14 cases (H), rev-vdW-DF2 was off by a mean 0.11 eV (24% of their mean size), and by 21% in the changes between them, which met our mark. The first figure is 42% in RPBE, 52% in BEEF-vdW and 23% in r²SCAN+rVV10. For the face's state against the deepest, beside the enthalpy of segregation, in 15 cases (C, S, Si and H), rev-vdW-DF2 was off by a mean 0.29 eV (23% of their mean size), and by 56% in the changes between them, which missed our mark. The first figure is 25% in RPBE, 25% in BEEF-vdW and 30% in r²SCAN+rVV10. Those on a lattice site were off by 0.70 eV (50%) and 0.75 eV (79%), against measurements that we had marked beforehand as weak. For the barriers against measured ones, most of which are of diffusion in the bulk and were set beside the inner hop's, in 15 cases (C, H, N and O), rev-vdW-DF2 was off by a mean 0.24 eV (18% of their mean size), and by 34% in the changes between them, which missed our mark. The first figure is 17% in RPBE, 19% in BEEF-vdW and 19% in r²SCAN+rVV10."], "members": [{"member": "1.4 on each nm²", "note": "The shallow state has one of the film's atoms 1.5 Å off its site, so its energy includes that rearrangement. The deep state isn't the lowest that was found. A structure with one of the film's atoms moved by over 1.5 Å lies 0.48 eV lower, in rev-vdW-DF2 on the structures' mesh, and such structures weren't sought for themselves.", "rev-vdW-DF2": 4.23, "RPBE": 4.26, "BEEF-vdW": 4.01, "r²SCAN+rVV10": 4.27}, {"member": "5.6 on each nm²", "note": "The shallow state isn't the lowest that was found. A structure with one of the film's atoms moved by over 1.5 Å lies 0.50 eV lower, in rev-vdW-DF2 on the structures' mesh, and such structures weren't sought for themselves.", "rev-vdW-DF2": 4.36, "RPBE": 4.3, "BEEF-vdW": 4.14, "r²SCAN+rVV10": 4.35}], "agreement": {"margin": 0.05, "all methods": {"on_each_member's_sign": {"agree": 2, "disagree": 0}, "on_each_pair's_order": {"agree": 0, "disagree": 0, "too_close_to_tell": 1}}, "RPBE against rev-vdW-DF2": {"on_each_member's_sign": {"agree": 2, "disagree": 0}, "on_each_pair's_order": {"agree": 0, "disagree": 0, "too_close_to_tell": 1}, "mean_difference": -0.015, "mean_absolute_difference_as_percent_of_the_mean_size": 1.0, "mean_absolute_difference_in_changes_between_members_as_percent_of_their_mean_size": 69.2}, "BEEF-vdW against rev-vdW-DF2": {"on_each_member's_sign": {"agree": 2, "disagree": 0}, "on_each_pair's_order": {"agree": 1, "disagree": 0}, "mean_difference": -0.22, "mean_absolute_difference_as_percent_of_the_mean_size": 5.1, "mean_absolute_difference_in_changes_between_members_as_percent_of_their_mean_size": 0.0}, "r²SCAN+rVV10 against rev-vdW-DF2": {"on_each_member's_sign": {"agree": 2, "disagree": 0}, "on_each_pair's_order": {"agree": 1, "disagree": 0}, "mean_difference": 0.015, "mean_absolute_difference_as_percent_of_the_mean_size": 0.6, "mean_absolute_difference_in_changes_between_members_as_percent_of_their_mean_size": 38.5}}}]}